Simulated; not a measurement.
{"material": "amorphous SiO₂/largely crystalline HfO₂ with an oxide layer of 50% In and 50% Ti", "family": "dipole layers between amorphous silica and largely crystalline hafnia", "design": {"dopant": "In", "codopant": "Ti", "share": 50}, "added_cations_1e14_per_cm2": {"In": 3.63, "Ti": 3.63}, "method": "Learned potentials made this structure. NEP89 quenched the two films, and PET-MAD relaxed them, and then, with every mass set to 25 u, melted the middle of the stack at 5000 K, held it at 3200 K for 4.5 ps, cooled it to 1400 K in 9 ps and then to 100 K, and relaxed it. r²SCAN at 500 eV (PAW, Γ point, dipole correction) then relaxed it for up to 12 steps, towards 0.12 eV/Å. Atoms tagged 0 stayed where the potentials put them, and those tagged 2 moved as one body. The undoped stacks' and crystalline oxides' values were calculated beforehand in the DFT code, with the same PAW files. A threshold shift is the vacuum step of a blank, which is the same stack with a layer of HfO₂, less this stack's.", "check_against_measurements": "This method missed its check: for six elements, differences between mean shifts were 0.32 V off, where 0.25 was allowed and predicting no change gives 0.44. That supports a large change's direction, and not its size. The other quantities are unchecked. No measured shift was compared for In. Measured with Ti alone, in other stacks: about +0.25 V for 1 nm of its oxide (Maeng et al., Applied Physics Letters 96, 082905, 2010).", "limits": "There is no silicon channel, gate metal or fixed charge, and the layer was put at the interface by hand. The potentials have no explicit long-range electrostatics. PET-MAD's energies favour large dipoles more than r²SCAN's do, so it probably exaggerates differences between layers. The slab's free faces can set its gap. The melt's height is fixed by an assumed volume for each oxide, which the added thickness mostly repeats.", "note": "This is one small glass. Its step scatters from glass to glass by 0.6 to 1.2 V, depending on the layer, so only the mean of many is a prediction. A state's shares are as the DFT code divides it among the atoms, and another division would give other shares.", "zero_of_the_shifts": "The blank only adds HfO₂ to HfO₂, which should shift nothing, yet its vacuum step lies 0.26 ± 0.05 V from that of the stack with no layer, for an unknown cause. So the zero of these shifts is unsure by about that much, and those from the blank were mostly more negative than the measured ones. This layer's mean shift is negative from the blank and positive from the stack with no layer, so the calculation doesn't show which way it moves a threshold.", "threshold_shift_of_all_cells_V": {"mean": -0.048, "standard_error": 0.059, "cells": 126, "mean_from_the_stack_with_no_layer": 0.223}, "r2SCAN": {"vacuum_step_hafnia_less_silica_eV": -1.298, "slab_gap_eV": 3.312, "highest_filled_state_shares": {"O": 0.95, "Si": 0.0, "Hf": 0.05, "In": 0.0, "Ti": 0.01}, "lowest_empty_state_shares": {"O": 0.21, "Si": 0.0, "Hf": 0.05, "In": 0.01, "Ti": 0.73}, "threshold_shift_V": -0.054, "largest_force_left_eV_per_angstrom": 0.11, "dopants": {"In": {"effective_coordination_number": 4.89, "oxygen_bond_angstrom": 2.126, "share_of_its_oxygens_on_Si": 0.29, "share_of_its_oxygens_on_Hf": 0.76}, "Ti": {"effective_coordination_number": 4.27, "oxygen_bond_angstrom": 1.876, "share_of_its_oxygens_on_Si": 0.21, "share_of_its_oxygens_on_Hf": 0.68}}, "Si_O_Si_bridges": 43, "oxygens_on_one_Si": 10, "O_O_bonds": 0}, "structure_from_the_learned_potentials": {"cell_angstrom": [10.5, 10.5, 29.0], "elements": "O O O O Si O O Si O Si O Si O O O O O Si Si O O Si Si Si O Si O O O Si O O O Si Si O O O Si O Si O O Si O Si O O Si O O O O O Si O O O O O O Si O Si Si O O O Si O O Si O O Hf O O O O O Hf O Hf Hf O O O Hf Hf O Hf Hf O O Hf Hf O O O O O O O O O Hf O O Hf Hf O O O O O O O Hf O O O Hf Hf Hf O Hf Hf O O O Hf O O O Hf O O O Hf O Hf O Hf O In Ti O O O Ti In In O O O In O O O O Ti O O O Ti O", "tags": "1110101011001110101010100111111101010000011100000000000110011100111100011122121222121121222221111111221212212122121121211121112222122112211121221111111111111111111111", "positions_angstrom": [[4.288, 8.326, 12.334], [7.814, 8.235, 9.873], [0.577, 2.828, 13.903], [5.884, 2.443, 5.638], [1.91, 3.657, 13.375], [0.564, 1.267, 5.553], [7.448, 2.147, 12.56], [8.22, 1.629, 8.438], [8.9, 5.924, 9.398], [4.713, 6.83, 11.878], [4.979, 0.571, 7.403], [3.121, 4.092, 7.82], [9.527, 1.038, 11.66], [0.711, 9.854, 9.858], [1.511, 7.71, 12.752], [8.508, 2.124, 5.398], [9.699, 8.352, 11.705], [9.2, 8.319, 6.015], [1.566, 8.65, 9.126], [8.0, 7.351, 5.409], [5.526, 0.784, 10.05], [5.835, 0.018, 8.656], [8.115, 7.996, 11.466], [1.862, 1.843, 8.915], [3.276, 1.653, 5.769], [4.475, 7.934, 9.112], [8.05, 2.051, 9.928], [3.212, 4.704, 9.36], [10.488, 5.834, 11.647], [0.499, 7.36, 11.532], [8.994, 3.869, 11.333], [1.114, 7.391, 10.035], [7.012, 6.582, 7.686], [9.056, 5.429, 10.965], [3.934, 6.487, 6.307], [3.153, 8.82, 9.512], [9.583, 1.3, 7.634], [5.411, 6.386, 5.613], [4.66, 1.943, 6.587], [0.157, 7.94, 5.366], [6.974, 6.236, 6.085], [3.21, 2.946, 14.025], [3.113, 1.561, 9.871], [8.539, 2.319, 11.405], [1.915, 0.639, 7.823], [9.534, 1.0, 6.031], [1.792, 3.168, 7.952], [2.84, 7.321, 5.448], [8.152, 7.243, 8.646], [7.395, 0.229, 8.25], [2.162, 9.77, 5.562], [4.149, 7.168, 7.749], [7.429, 4.682, 5.766], [3.195, 5.057, 6.532], [1.643, 8.293, 5.945], [4.628, 3.195, 11.073], [5.084, 7.003, 10.284], [9.048, 9.944, 5.764], [7.467, 2.858, 7.68], [7.974, 6.382, 11.726], [3.683, 5.602, 11.826], [4.39, 1.594, 10.865], [4.41, 3.12, 7.677], [1.981, 0.748, 6.178], [3.399, 4.286, 10.943], [0.631, 1.854, 9.951], [5.624, 8.959, 8.72], [2.106, 3.659, 11.737], [7.337, 3.072, 6.072], [9.196, 7.953, 7.618], [1.437, 8.235, 7.542], [0.4, 0.567, 10.933], [4.149, 7.536, 16.01], [5.172, 6.731, 18.648], [2.223, 0.584, 23.206], [0.471, 6.982, 23.631], [4.997, 9.766, 14.557], [2.227, 9.83, 21.622], [7.512, 8.526, 19.98], [5.724, 9.838, 21.619], [9.222, 0.585, 23.204], [5.724, 7.311, 21.82], [9.217, 9.684, 19.449], [5.723, 0.588, 23.203], [9.667, 3.583, 17.664], [7.813, 0.513, 18.962], [5.723, 2.061, 21.813], [4.25, 1.345, 14.359], [7.474, 8.424, 22.102], [7.474, 4.542, 23.576], [5.723, 5.837, 23.207], [0.475, 3.17, 22.104], [3.975, 4.541, 23.579], [0.304, 0.465, 19.24], [9.128, 4.554, 19.372], [6.238, 1.483, 19.54], [4.639, 0.326, 19.429], [7.514, 5.477, 18.843], [0.389, 1.745, 16.273], [0.616, 8.588, 19.95], [0.473, 4.54, 23.576], [9.224, 7.306, 21.81], [0.037, 5.924, 19.059], [7.476, 6.984, 23.629], [9.965, 5.742, 15.354], [7.474, 3.174, 22.102], [2.223, 7.303, 21.816], [9.594, 8.638, 17.717], [3.972, 8.422, 22.106], [0.645, 2.133, 18.2], [7.474, 9.792, 23.577], [0.472, 9.79, 23.573], [7.359, 3.21, 20.032], [2.224, 2.053, 21.815], [2.598, 6.514, 18.856], [3.798, 8.586, 20.075], [3.971, 6.983, 23.634], [5.723, 4.693, 19.121], [9.225, 2.056, 21.815], [6.078, 1.782, 14.904], [2.385, 9.189, 17.764], [2.506, 10.147, 19.538], [3.973, 3.174, 22.104], [3.956, 9.488, 16.325], [5.673, 2.746, 18.142], [0.873, 7.526, 18.207], [2.223, 5.834, 23.208], [5.723, 4.589, 21.621], [3.973, 1.733, 23.63], [3.975, 9.792, 23.58], [0.963, 6.812, 14.729], [7.472, 1.735, 23.628], [9.221, 9.834, 21.619], [5.542, 9.377, 17.453], [5.616, 8.662, 19.249], [9.224, 4.583, 21.618], [0.473, 1.731, 23.634], [8.439, 3.274, 15.036], [10.169, 3.766, 15.63], [0.413, 3.318, 19.971], [9.223, 5.836, 23.202], [1.786, 6.735, 16.525], [0.474, 8.42, 22.102], [2.226, 4.582, 21.623], [2.049, 4.67, 19.532], [7.723, 1.797, 14.33], [7.173, 8.872, 12.422], [5.757, 6.604, 13.093], [8.878, 0.378, 14.765], [6.057, 8.311, 13.803], [0.54, 0.556, 14.515], [8.874, 8.974, 15.749], [2.067, 3.617, 17.623], [3.982, 3.605, 19.899], [4.394, 4.67, 17.415], [2.788, 9.524, 12.725], [0.256, 8.777, 14.961], [2.554, 1.52, 18.755], [4.12, 0.85, 12.289], [7.216, 8.086, 15.109], [3.733, 6.37, 17.358], [1.753, 5.107, 14.054], [3.877, 1.349, 16.454], [1.241, 0.272, 12.292], [3.731, 2.636, 17.759], [2.586, 10.425, 14.645]]}, "structure_after_r2SCAN": {"cell_angstrom": [10.5, 10.5, 29.0], "elements": "O O O O Si O O Si O Si O Si O O O O O Si Si O O Si Si Si O Si O O O Si O O O Si Si O O O Si O Si O O Si O Si O O Si O O O O O Si O O O O O O Si O Si Si O O O Si O O Si O O Hf O O O O O Hf O Hf Hf O O O Hf Hf O Hf Hf O O Hf Hf O O O O O O O O O Hf O O Hf Hf O O O O O O O Hf O O O Hf Hf Hf O Hf Hf O O O Hf O O O Hf O O O Hf O Hf O Hf O In Ti O O O Ti In In O O O In O O O O Ti O O O Ti O", "tags": "1110101011001110101010100111111101010000011100000000000110011100111100011122121222121121222221111111221212212122121121211121112222122112211121221111111111111111111111", "positions_angstrom": [[4.301, 8.288, 12.471], [7.794, 8.223, 9.876], [0.565, 2.719, 13.598], [5.884, 2.443, 5.638], [1.867, 3.623, 13.206], [0.564, 1.267, 5.553], [7.422, 2.101, 12.523], [8.22, 1.629, 8.438], [8.89, 5.916, 9.394], [4.74, 6.824, 11.928], [4.979, 0.571, 7.403], [3.121, 4.092, 7.82], [9.506, 0.989, 11.625], [0.656, 9.822, 9.809], [1.563, 7.706, 12.606], [8.508, 2.124, 5.398], [9.682, 8.322, 11.694], [9.2, 8.319, 6.015], [1.534, 8.623, 9.113], [8.0, 7.351, 5.409], [5.566, 0.845, 10.014], [5.835, 0.018, 8.656], [8.09, 7.967, 11.472], [1.862, 1.843, 8.915], [3.276, 1.653, 5.769], [4.448, 7.92, 9.13], [8.055, 2.068, 9.918], [3.237, 4.773, 9.319], [10.466, 5.817, 11.644], [0.471, 7.338, 11.464], [8.99, 3.846, 11.341], [1.034, 7.343, 9.954], [7.012, 6.582, 7.686], [9.036, 5.402, 10.957], [3.934, 6.487, 6.307], [3.11, 8.776, 9.567], [9.583, 1.3, 7.634], [5.411, 6.386, 5.613], [4.66, 1.943, 6.587], [0.157, 7.94, 5.366], [6.974, 6.236, 6.085], [3.23, 3.049, 13.851], [3.13, 1.588, 9.84], [8.537, 2.292, 11.4], [1.915, 0.639, 7.823], [9.534, 1.0, 6.031], [1.792, 3.168, 7.952], [2.84, 7.321, 5.448], [8.152, 7.243, 8.646], [7.395, 0.229, 8.25], [2.162, 9.77, 5.562], [4.149, 7.168, 7.749], [7.429, 4.682, 5.766], [3.195, 5.057, 6.532], [1.643, 8.293, 5.945], [4.656, 3.264, 11.002], [5.065, 7.025, 10.326], [9.048, 9.944, 5.764], [7.467, 2.858, 7.68], [7.955, 6.353, 11.715], [3.682, 5.615, 11.852], [4.427, 1.667, 10.791], [4.41, 3.12, 7.677], [1.981, 0.748, 6.178], [3.425, 4.35, 10.888], [0.624, 1.832, 9.934], [5.579, 8.972, 8.763], [2.086, 3.73, 11.587], [7.337, 3.072, 6.072], [9.196, 7.953, 7.618], [1.437, 8.235, 7.542], [0.369, 0.534, 10.884], [4.476, 7.767, 15.686], [5.424, 6.936, 18.357], [2.466, 0.886, 22.917], [0.714, 7.285, 23.341], [5.234, 10.019, 14.414], [2.47, 10.133, 21.333], [7.763, 8.751, 19.707], [5.967, 10.14, 21.33], [9.466, 0.888, 22.915], [5.967, 7.613, 21.53], [9.434, 9.952, 19.175], [5.966, 0.89, 22.914], [9.9, 3.869, 17.38], [7.991, 0.747, 18.74], [5.966, 2.363, 21.524], [4.393, 1.524, 14.213], [7.718, 8.727, 21.813], [7.717, 4.845, 23.286], [5.966, 6.14, 22.918], [0.718, 3.473, 21.815], [4.218, 4.844, 23.29], [0.477, 0.748, 18.962], [9.374, 4.859, 19.066], [6.421, 1.73, 19.314], [4.771, 0.685, 19.205], [7.764, 5.743, 18.479], [0.584, 2.0, 16.035], [0.874, 8.865, 19.664], [0.717, 4.843, 23.286], [9.467, 7.608, 21.52], [0.305, 6.205, 18.789], [7.72, 7.287, 23.34], [10.008, 6.024, 15.337], [7.718, 3.477, 21.812], [2.467, 7.606, 21.527], [9.818, 8.867, 17.484], [4.216, 8.725, 21.817], [0.844, 2.414, 17.939], [7.717, 10.095, 23.288], [0.715, 10.092, 23.284], [7.571, 3.5, 19.731], [2.467, 2.356, 21.526], [2.864, 6.765, 18.51], [4.047, 8.863, 19.781], [4.215, 7.286, 23.345], [6.009, 4.902, 18.786], [9.468, 2.359, 21.526], [6.125, 2.156, 14.874], [2.574, 9.436, 17.514], [2.718, 10.424, 19.28], [4.216, 3.476, 21.815], [4.126, 9.709, 16.119], [5.888, 2.952, 17.859], [1.12, 7.81, 17.918], [2.466, 6.136, 22.919], [5.966, 4.891, 21.332], [4.216, 2.036, 23.341], [4.218, 10.094, 23.29], [0.989, 6.965, 14.555], [7.716, 2.037, 23.339], [9.464, 10.136, 21.33], [5.721, 9.628, 17.267], [5.866, 8.814, 18.993], [9.468, 4.885, 21.329], [0.717, 2.034, 23.344], [8.594, 3.491, 14.733], [10.336, 3.996, 15.318], [0.641, 3.612, 19.694], [9.466, 6.139, 22.913], [2.049, 7.027, 16.19], [0.718, 8.722, 21.812], [2.469, 4.885, 21.334], [2.302, 4.94, 19.24], [7.773, 1.97, 14.314], [7.162, 8.823, 12.45], [5.791, 6.569, 13.122], [8.916, 0.542, 14.792], [6.055, 8.288, 13.883], [0.613, 0.655, 14.387], [8.929, 9.08, 15.584], [2.326, 3.861, 17.357], [4.237, 3.871, 19.605], [4.658, 4.895, 17.093], [2.87, 9.61, 12.602], [0.306, 8.919, 14.744], [2.711, 1.796, 18.542], [4.159, 0.914, 12.198], [7.285, 8.08, 15.122], [4.01, 6.58, 17.037], [1.468, 4.969, 14.056], [4.012, 1.479, 16.281], [1.264, 0.253, 12.2], [3.944, 2.836, 17.549], [2.723, 10.531, 14.514]]}, "run_times": ["melt and quench of 2 cells with the learned potential PET-MAD, 64 runs (166 atoms): 2,006 to 6,057 s each on 4 vCPUs (AMD EPYC, Intel Xeon).", "r²SCAN relaxation, 127 runs (166 atoms): 87 to 971 s each on 16 vCPUs (AMD EPYC, Intel Xeon).", "HSE06 single point, 4 runs (166 atoms): 554 to 1,938 s each on 16 vCPUs (AMD EPYC, Intel Xeon)."]}